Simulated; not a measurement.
{"formula": "MnSiO3", "space_group": "P-1", "property": "effective masses", "method": {"name": "r²SCAN+U without spin–orbit coupling or phonons, as the bare bands' conductivity masses, averaged over each edge's carriers at 300 K", "program": "The DFT code and BoltzTraP2 26.3.1"}, "notes": ["A carrier's mass is the harmonic mean over directions.", "The distance to the next band is the least at one k-point, among the states within 0.1 eV of the edge.", "A density-of-states mass is that of one band with both spins which would hold as many carriers.", "The moments are held in their order, which a real crystal may have lost at 300 K. Another order, even of nearly the same energy, can halve or double a heavy mass.", "Values are capped at 50 mₑ. A heavier mass is only rough, and the interpolation's noise can make it far too light.", "These masses can depend strongly on the U, and with the same U two codes differed by a quarter in one of our tests. Real carriers in such a crystal may hop as small polarons, which are left out.", "Coordinates of k are in the reciprocal axes of the conventional cell.", "The remaining notes are on the crystal's structure and ground state.", "In our tests on oxides of divalent Mn or Ni, the gap in r²SCAN with a U was mostly too narrow, by up to 1.8 eV.", "r²SCAN+U can choose the wrong magnetic order, or give one to a crystal that really has none."], "caution": "Some of these results are doubtful; see the notes after them.", "structure": {"cell": {"a": 6.73, "b": 7.613, "c": 16.004, "alpha": 91.96, "beta": 96.12, "gamma": 94.8}, "sites": [["Mn", "2i", 0.0429, 0.0678, 0.1047], ["Mn", "2i", 0.0675, 0.5341, 0.606], ["Mn", "2i", 0.1595, 0.6146, 0.8059], ["Mn", "2i", 0.1725, 0.145, 0.3129], ["Mn", "2i", 0.1958, 0.6888, 0.0174], ["Mn", "2i", 0.2631, 0.2395, 0.5081], ["Mn", "2i", 0.3759, 0.8518, 0.2066], ["Si", "2i", 0.1205, 0.2065, 0.7517], ["Si", "2i", 0.2201, 0.8368, 0.4704], ["Si", "2i", 0.2412, 0.2878, 0.9342], ["Si", "2i", 0.3193, 0.9186, 0.663], ["Si", "2i", 0.3234, 0.4541, 0.1899], ["Si", "2i", 0.4227, 0.5413, 0.3807], ["Si", "2i", 0.4924, 0.8201, 0.9119], ["O", "2i", 0.0332, 0.6939, 0.4807], ["O", "2i", 0.0591, 0.1687, 0.9705], ["O", "2i", 0.0692, 0.3985, 0.7234], ["O", "2i", 0.0697, 0.922, 0.2253], ["O", "2i", 0.1379, 0.3059, 0.1933], ["O", "2i", 0.155, 0.7685, 0.6899], ["O", "2i", 0.1681, 0.0188, 0.4286], ["O", "2i", 0.1773, 0.4854, 0.9287], ["O", "2i", 0.2355, 0.1141, 0.6788], ["O", "2i", 0.2497, 0.3871, 0.3947], ["O", "2i", 0.2556, 0.8453, 0.9072], ["O", "2i", 0.2769, 0.6197, 0.1342], ["O", "2i", 0.2837, 0.2207, 0.8386], ["O", "2i", 0.3414, 0.8988, 0.5626], ["O", "2i", 0.3515, 0.0165, 0.1019], ["O", "2i", 0.3547, 0.48, 0.5773], ["O", "2i", 0.3794, 0.738, 0.4178], ["O", "2i", 0.4182, 0.5567, 0.2786], ["O", "2i", 0.448, 0.2651, 0.9958], ["O", "2i", 0.4612, 0.0717, 0.2862], ["O", "2i", 0.4946, 0.6535, 0.8422]], "relaxed_in": "r²SCAN+U (U = 1.7 eV on Mn)", "starting_structure": "a measured one from the Crystallography Open Database"}, "values": {"electron_mass_mₑ": 0.46, "electron_masses_by_direction_mₑ": {"at 44° from the normal to the ac plane": 0.44, "at 19° from a": 0.46, "at 40° from c": 0.48}, "electron_density_of_states_mass_mₑ": 0.34, "effective_density_of_conduction_states_at_300_K_per_cm3": 4.9e+18, "conduction_bottom_at": "Γ", "distance_to_the_next_conduction_band_of_its_spin_eV": 0.58, "distance_to_the_conduction_bottom_of_the_other_spin_eV": 0.03, "hole_mass_mₑ": 8.7, "hole_masses_by_direction_mₑ": {"at 6° from a": 3.2, "at 7° from the normal to the ac plane": 32, "normal to the ab plane": "over 50"}, "hole_density_of_states_mass_mₑ": 5.4, "effective_density_of_valence_states_at_300_K_per_cm3": 3.1e+20, "valence_top_at": "zone-boundary point k = (0.5, 0, 0)", "distance_to_the_next_valence_band_of_its_spin_eV": 0.04, "distance_to_the_valence_top_of_the_other_spin_eV": 0.02}, "ground_state": {"method": "r²SCAN+U", "program": "dft", "energy_above_hull_meV_per_atom": 0, "magnetic_order": "ferrimagnetic", "kind_of_order_is_decided_in_this_method": false}, "notes_on_the_results": {"notes": ["Holes, whose edge lies at the zone-boundary point k = (0.5, 0, 0): 3.22 mₑ at 6° from a, 31.7 at 7° from the normal to the ac plane and 830 normal to the ab plane, with a harmonic mean of 8.73. Their density-of-states mass, that of one band with both spins which would hold as many carriers as all their valleys do, is 5.38 mₑ. At the edge's own wavevector, the next band of its spin lies 0.10 eV lower. Among the states within 0.1 eV of the edge, that vertical distance falls to about 0.04 eV. The other spin's edge lies about 0.02 eV lower.", "The remaining notes are on the crystal's structure and ground state.", "The magnetic order is undecided, since the lowest states are too close to rank with confidence."], "on_the_method": {"known_error": "We have no test on magnets or on bands as narrow as its holes', whose masses depend strongly on the functional and the U, and whose real carriers often hop as small polarons."}}, "run_times": {"this_property": ["r²SCAN+U single point with band energies, 9 runs (70 atoms, 60 k-points, spin-polarised): from 3.0 min (bands at 38 k-points) to 10 min (bands at 204 k-points) on 16 vCPUs (AMD EPYC), summing to 65 min.", "BoltzTraP2, band interpolation and Boltzmann transport (70 atoms, 23 bands, 482 irreducible k-points): 29 s on 4 vCPUs (AMD EPYC).", "Together these used 17 vCPU-hours."]}}